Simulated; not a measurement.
{"material": "amorphous As₃₃Ag₁₇S₅₀", "nominal_atomic_percent": {"Ag": 17.0, "As": 33.0, "S": 50.0}, "how_its_cells_were_made": "The learned potential PET-MAD-S 1.6 cooled 6 melts of about 100 atoms (starting temperature 1100 to 1300 K) at 12 to 15 K/ps, under 1 GPa and with its pressure corrected to DFT's, to 45% of their starting temperature, and then to 300 K in a few ps. VASP, in r²SCAN+rVV10 without spin, then relaxed each glass's atoms and volume at 0 K. The melts were cooled under a load, which was chosen to bring six trial glasses near their measured densities. So fast a quench leaves more disorder than a real glass has, and the composition may really crystallise or unmix.", "cells": 6, "density": {"method": "The volume that VASP's r²SCAN+rVV10 gave after the learned potential's quench.", "known_error": "It was about 4% under the measured density in 32 chalcogenide glasses and films.", "g_per_cm3": 4.26}, "thermal_conductivity": {"method": "Calculated by the harmonic theory of Allen and Feldman, in r²SCAN+rVV10 without spin, by our plane-wave PAW DFT code. That relaxed each cell's atoms again at its volume, to 0.003 eV/Å, and found its force constants by perturbation theory, at 420 eV and Γ. They were interpolated to 4×4×4 wavevectors, with the long-ranged forces of the Born charges. Those forces are left out in cells 2, 3, 4, 5 and 6, where the filled and empty levels at that k-point, which may be a defect's, lie within 0.5 eV, and the levels there are smeared by 0.05 eV. A mode's diffusivity sums its couplings to the others by the heat flux, and we gave that sum's delta function a Gaussian's standard deviation of 0.49 to 0.52 meV, which is four spacings of the lower half of the modes. The modes have Bose–Einstein statistics, and the structure is frozen at every temperature. Anharmonicity, the long free paths of sound waves, any electrons' heat and a film's interfaces are left out.", "known_error": "It usually reads low, and it failed its check on changes. For about 35 chalcogenide glasses and films at room temperature, it gave a median of about 0.75 of the measured value, and 0.6 to 1.15 for eight in ten. Most bulk selenides read about 0.7, as did Ge₂Sb₂Te₅, the best-measured film, while one laboratory's films and two Te-rich glasses mostly read high. It followed the changes among bulk Ge–Ga–Se glasses, but among like tellurides it did worse than assuming none. Other temperatures are unchecked, and many such glasses soften or crystallise below 600 K.", "numerical_tests": "In tests on about ten chalcogenide cells, another k-point moved the value at 300 K by up to 4%, and the recommended 500 eV by about 1% at most. Leaving out the Born charges' forces lowered it by 2 to 6%. VASP's force constants, with our own sum, gave 7% more in one cell. Twice the atoms moved GeSe₂'s by −1 ± 3%.", "at_300_k_w_per_m_k": 0.21, "its_standard_error_over_the_cells": 0.006, "by_cell_at_300_k_w_per_m_k": {"1": 0.215, "2": 0.202, "3": 0.225, "4": 0.212, "5": 0.186, "6": 0.219}, "thermal_diffusivity_at_300_k_mm2_per_s": 0.127, "by_temperature_w_per_m_k": {"100 K": 0.179, "150 K": 0.195, "200 K": 0.203, "250 K": 0.207, "300 K": 0.21, "400 K": 0.213, "500 K": 0.214, "600 K": 0.214}}, "minimum_thermal_conductivity": {"method": "Cahill and Pohl's formula, for comparison, with the speeds of sound from Voigt's averages of VASP's r²SCAN+rVV10 elastic constants. For those a learned potential proposed how the ions follow a strain.", "known_error": "It reads high. For about 35 chalcogenides, the value at 300 K was a median 1.3 times the measured one, and 1.1 to 2.1 for eight in ten. Such cells' Young's moduli average about 14% under the measured ones, so the speeds are probably a little low.", "longitudinal_and_transverse_speeds_km_per_s": [3.03, 1.58], "at_300_k_w_per_m_k": 0.41, "at_high_temperature_w_per_m_k": 0.43}, "thermodynamics": {"method": "Our harmonic sums over the same r²SCAN+rVV10 modes of our DFT code, at constant volume.", "known_error": "They weren't checked against measurements. They leave out anharmonicity, expansion, the glass transition and the configurational entropy.", "heat_capacity_j_per_g_k": {"100 K": 0.258, "150 K": 0.321, "200 K": 0.357, "250 K": 0.377, "300 K": 0.389, "400 K": 0.403, "500 K": 0.41, "600 K": 0.413}, "vibrational_entropy_at_300_k_j_per_k_and_mole_of_atoms": 36.9, "zero_point_energy_mev_per_atom": 33.1}, "vibrations": {"method": "Our sums over the same harmonic r²SCAN+rVV10 modes and Allen–Feldman diffusivities of our DFT code, with the cells pooled. A participation ratio is 1 where all atoms share a mode's energy equally.", "known_error": "They weren't checked against measurements. In four cells of various glasses, VASP's wavenumbers agreed within about 5 cm⁻¹ (root mean square). So small a cell describes the lowest band poorly, and overstates a localised mode's participation ratio.", "columns": ["per cent of the modes", "their mean diffusivity in mm²/s", "per cent of the conductivity at 300 K", "their mean participation ratio at Γ", "per cent of the infrared intensity at Γ, by the Born charges of cell 1"], "by_wavenumber_per_cm": {"0 to 50": [14.0, 0.272, 32.5, 0.23, 2.4], "50 to 100": [20.1, 0.209, 35.6, 0.39, 4.7], "100 to 150": [15.6, 0.127, 16.5, 0.35, 7.5], "150 to 200": [11.2, 0.068, 6.2, 0.21, 6.2], "200 to 250": [9.3, 0.036, 2.6, 0.12, 11.8], "250 to 300": [8.3, 0.034, 2.1, 0.1, 24.5], "300 to 350": [11.0, 0.037, 2.8, 0.13, 24.2], "350 to 400": [8.8, 0.028, 1.6, 0.1, 15.8], "400 to 450": [1.6, 0.006, 0.1, 0.03, 2.8], "450 to 500": [0.1, 0.0, 0.0, 0.02, 0.0]}}, "run_times": ["r²SCAN+rVV10 relaxation, perturbation theory with a field and Allen–Feldman sums in our DFT code (100 atoms): 1,048 s on 16 vCPUs (AMD EPYC).", "r²SCAN+rVV10 relaxation, perturbation theory and Allen–Feldman sums in our DFT code, 5 runs (100 atoms): 790 to 875 s each on 16 vCPUs (AMD EPYC)."]}